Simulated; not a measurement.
{"film": "amorphous In–Ga–Zn oxide (In:Ga:Zn = 1:2:1)", "defect": "one H in an oxygen vacancy", "method": "Plane-wave PAW DFT in VASP 6.6.1, with the potentials In_d, Ga_d_GW, Zn, O and H, at 450 eV, in a periodic amorphous cell of about 72 metal atoms, made self-consistent at the one k-point (¼, ¼, ¼). Each run begins with a rough one in PBEsol, which in a charged cell gives a BRMIX warning, as it starts from neutral atoms. Every run is a single point at a structure that r²SCAN relaxed in our DFT code, in a cell that a learned potential had quenched. A defect's structure is a minimum from a search about one site. It needn't be the lowest there, nor its charge the stable one. The cell has one defect for about 100 O, and a uniform background cancels any charge. Its O are matched to the perfect film's by the least movement, which also names any vacant site, and a distance from the defect is from the nearest of that site and its H. r²SCAN and LAK are meta-GGAs, and HSE06 is a screened hybrid. A hyperfine coupling, as ESR or ENDOR sees it, is between the cell's one unpaired electron and a nucleus, with the atoms at rest, scalar relativity and no spin–orbit coupling. It has an isotropic (Fermi contact) part and a dipolar one, and its principal values include both. The core's polarisation is included for O, and left out for the metals. The nuclear g-factors are 5.586 for ¹H, −0.758 for ¹⁷O, 1.231 for ¹¹⁵In, 1.344 for ⁶⁹Ga and 0.350 for ⁶⁷Zn, from PySCF's table. An atom's spin is that within its own sphere, so the atoms' spins add up to less than one, and H's small sphere holds only about 37% of a neutral H atom's. The spread is the share of the atoms over which the spin lies, by the participation ratio of their spins' sizes. The pattern's standard deviation is that in field of all the ESR lines together, resolved splittings included, from the couplings of all the cell's In, Ga and H, taken as those isotopes, over all directions, at a g of 2 and in a much greater field. It isn't one line's width, and where one nucleus gives most of it, ESR may see separate lines. In, Ga and Zn count as bonded to O within 2.65, 2.35 and 2.5 Å, and to H within 2.45, 2.2 and 2.25, and H to O within 1.3.", "film's_making": "The film is modelled by 8 cubic, periodic and stoichiometric cells of 171 atoms, with no surface and no hydrogen of their own. A learned potential cooled each from a melt, at 10 K/ps from 1,900 to 700 K, at no pressure. r²SCAN relaxed the cells to zero pressure, though a cube keeps a shear stress of about 1 GPa, and aged them: it put a vacancy (neutral, and +2) or a proton at each O, or a hydride beside each metal atom, relaxed, undid that and relaxed again, and kept any form that was over 0.04 eV lower with no O–O or metal–metal bond. A wider search can still find lower ones. A sputtered or ALD film isn't made so, and its structure may differ.", "known_errors": "Such a form is almost never the stable one, and many sites have none. Of about 2,100, 99% lay over the mean of the two neighbouring charges in HSE06, and a neutral H atom by 1.7 to 3.2 eV. In eight small radicals in r²SCAN, each element's largest principal values were on average within 3% of those of PySCF with all electrons. In another, whose spin lies in a p orbital of O, r²SCAN's isotropic part there was 50% too large, and HSE06's 4%. At a Zn with spin in its d shell, the core's term that is left out can exceed the isotropic coupling. In six defects' cells in r²SCAN, four k-points moved the largest isotropic coupling by at most 3%, though in three the gap closed, so a larger cell, which wasn't tried, might not hold the electron so. LAK's and HSE06's values are at r²SCAN's structure, and would differ at their own. No second code has repeated a film.", "lab_check": "Against the largest principal values at ten nuclei, of interstitial Zn in ZnSe, H in CaF₂, muonium in MgO and the radicals ZnH, GaO and InO, HSE06's median miss was 5%, with eight within 30%, which passes our bars of 15% and three quarters. r²SCAN's was 5%, and LAK's 6%. But the only Ga and In among them, in GaO and InO, were 46 and 68% too small in HSE06, 30 and 44% in r²SCAN, and 10 and 12% in LAK. We found no measured coupling of a vacancy, or in a film.", "series": "Hyperfine couplings: single H atoms in oxygen vacancies in amorphous In–Ga–Zn oxide (In:Ga:Zn = 1:2:1)", "cell": {"name": "cell 3, site 118", "atoms_with_no_defect": "In18 Ga36 Zn18 O99", "side_Å": 12.83, "film's_density_g/cm³": 5.66}, "charge": "0", "hydrogen_is": "H on metal", "metals_about_the_vacant_site_in_the_perfect_film": "InGaZn", "atoms_within_4_Å_of_the_defect_or_described_below,_by_their_numbers_in_this_cell,_xyz_in_Å": "the vacant site: 0.35 -0.28 -0.36; H 170: 0.00 0.00 0.00; Zn 62: -1.39 -0.65 0.68; In 13: 1.02 1.50 0.08; O 110: 0.73 -1.68 -1.63; Ga 49: 2.12 -0.55 -2.16; O 96: 0.54 0.60 2.52; O 97: 2.50 1.03 -1.40; O 87: -2.52 0.85 -0.88; O 86: -0.05 2.21 -1.75; O 105: -0.35 -2.12 1.85; O 159: -2.46 0.46 1.92; Ga 44: -0.27 -1.44 -3.29; O 165: 0.05 3.09 0.99; O 164: -2.71 -1.80 -0.12; Ga 32: 0.63 -1.12 3.09; Zn 69: 0.84 -3.42 0.99; Ga 52: -1.86 2.13 -1.98; In 11: -1.11 1.95 2.80; O 130: 2.65 2.04 1.35; O 127: 3.83 -0.63 0.61; O 160: 1.25 -0.52 -3.87; Zn 54: -3.13 -0.79 -1.71; O 84: 2.70 -3.08 0.28; O 93: -2.02 -1.01 -3.30; In 7: 1.31 -3.69 -2.16; In 10: 4.46 -1.84 -1.04; In 6: 2.40 -5.20 -5.23", "electrons": "one more than O²⁻, OH⁻, H⁻ and H₂ need", "spin's_spread": {"r²SCAN": 0.045, "LAK": 0.044, "HSE06": 0.042}, "atom_with_the_most_spin_in_its_sphere": {"r²SCAN": "Ga 49", "LAK": "Ga 49", "HSE06": "Ga 49"}, "nuclei,_which_are_any_H_and_the_atoms_with_the_most_spin_or_contact_density": [{"nucleus": "¹H of atom 170", "neighbours_(and_how_many_O_each_metal_has)": "Zn at 1.68 Å (4 O), In at 1.82 Å (5 O); nearest O at 2.45 and 2.65 Å", "spin_in_s,_p_and_d": {"r²SCAN": "0.002 0.000 0.000", "LAK": "0.002 0.000 0.000", "HSE06": "0.002 0.000 0.000"}, "isotropic_coupling_MHz": {"r²SCAN": 7.3, "LAK": 6.1, "HSE06": 5.8}, "principal_values_MHz": {"r²SCAN": [6.0, 6.7, 9.2], "LAK": [4.7, 5.5, 8.0], "HSE06": [4.5, 5.1, 7.8]}}, {"nucleus": "⁶⁹Ga of atom 49", "neighbours": "O at 1.80, 1.86 and 1.92 Å; nearest metal Ga at 2.78 Å", "from_the_defect_Å": 2.54, "in_the_perfect_film": "O at 1.82, 1.82, 1.84 and 1.86 Å; nearest metal In at 2.80 Å", "moved_from_there_Å": 0.86, "spin_in_s,_p_and_d": {"r²SCAN": "0.070 0.101 0.017", "LAK": "0.073 0.102 0.016", "HSE06": "0.071 0.103 0.018"}, "isotropic_coupling_MHz": {"r²SCAN": 1330, "LAK": 1381, "HSE06": 1327}, "principal_values_MHz": {"r²SCAN": [1258, 1266, 1466], "LAK": [1305, 1311, 1527], "HSE06": [1254, 1260, 1466]}}, {"nucleus": "¹¹⁵In of atom 10", "neighbours": "O at 2.10, 2.10, 2.15, 2.29 and 2.52 Å; nearest metal Ga at 2.90 Å", "from_the_defect_Å": 4.45, "in_the_perfect_film": "O at 2.07, 2.12, 2.15, 2.19, 2.37 and 2.47 Å; nearest metal Ga at 2.95 Å", "moved_from_there_Å": 0.39, "spin_in_s,_p_and_d": {"r²SCAN": "0.042 0.045 0.013", "LAK": "0.043 0.050 0.012", "HSE06": "0.050 0.047 0.014"}, "isotropic_coupling_MHz": {"r²SCAN": 1268, "LAK": 1197, "HSE06": 1365}, "principal_values_MHz": {"r²SCAN": [1211, 1217, 1376], "LAK": [1137, 1141, 1313], "HSE06": [1304, 1308, 1482]}}, {"nucleus": "¹⁷O of atom 97", "neighbours_(and_how_many_O_each_metal_has)": "Ga at 1.80 Å (3 O), In at 2.15 Å (5 O), In at 2.25 Å (6 O)", "from_the_defect_Å": 2.72, "in_the_perfect_film": "Ga at 1.86 Å (4 O), In at 2.16 Å (6 O), In at 2.17 Å (6 O)", "moved_from_there_Å": 0.08, "spin_in_s,_p_and_d": {"r²SCAN": "0.005 0.078 0.000", "LAK": "0.006 0.081 0.000", "HSE06": "0.006 0.074 0.000"}, "isotropic_coupling_MHz": {"r²SCAN": -46.5, "LAK": -50.0, "HSE06": -44.0}, "principal_values_MHz": {"r²SCAN": [-30.5, -31.0, -78.1], "LAK": [-34.4, -35.0, -80.7], "HSE06": [-28.4, -28.9, -74.6]}}, {"nucleus": "¹⁷O of atom 110", "neighbours_(and_how_many_O_each_metal_has)": "Ga at 1.86 Å (3 O), Ga at 1.95 Å (4 O), In at 2.16 Å (5 O)", "from_the_defect_Å": 1.93, "in_the_perfect_film": "Ga at 1.82 Å (4 O), In at 2.07 Å (6 O), In at 2.08 Å (5 O)", "moved_from_there_Å": 1.64, "spin_in_s,_p_and_d": {"r²SCAN": "0.003 0.068 0.000", "LAK": "0.004 0.070 0.000", "HSE06": "0.004 0.067 0.000"}, "isotropic_coupling_MHz": {"r²SCAN": -27.8, "LAK": -31.5, "HSE06": -26.3}, "principal_values_MHz": {"r²SCAN": [-13.9, -14.3, -55.3], "LAK": [-18.1, -18.6, -57.9], "HSE06": [-12.3, -12.9, -53.5]}}, {"nucleus": "¹¹⁵In of atom 7", "neighbours": "O at 2.09, 2.11, 2.16, 2.18 and 2.27 Å; nearest metal Ga at 2.97 Å", "from_the_defect_Å": 3.97, "in_the_perfect_film": "O at 2.08, 2.08, 2.14, 2.19 and 2.20 Å; nearest metal Ga at 3.23 Å", "moved_from_there_Å": 0.24, "spin_in_s,_p_and_d": {"r²SCAN": "-0.002 -0.002 0.000", "LAK": "-0.002 -0.002 0.000", "HSE06": "-0.002 -0.002 0.000"}, "isotropic_coupling_MHz": {"r²SCAN": -43.3, "LAK": -44.4, "HSE06": -41.7}, "principal_values_MHz": {"r²SCAN": [-41.4, -42.5, -46.0], "LAK": [-42.2, -43.3, -47.7], "HSE06": [-39.6, -41.0, -44.4]}}, {"nucleus": "¹¹⁵In of atom 6", "neighbours": "O at 2.05, 2.14, 2.15, 2.18 and 2.35 Å; nearest metal Zn at 2.98 Å", "from_the_defect_Å": 7.22, "in_the_perfect_film": "O at 2.04, 2.11, 2.12, 2.14 and 2.28 Å; nearest metal Zn at 2.98 Å", "moved_from_there_Å": 0.36, "spin_in_s,_p_and_d": {"r²SCAN": "0.001 0.001 0.000", "LAK": "0.001 0.001 0.000", "HSE06": "0.001 0.001 0.000"}, "isotropic_coupling_MHz": {"r²SCAN": 30.6, "LAK": 26.2, "HSE06": 27.2}, "principal_values_MHz": {"r²SCAN": [29.5, 29.6, 32.8], "LAK": [25.1, 25.1, 28.5], "HSE06": [26.1, 26.2, 29.2]}}], "ESR_pattern's_standard_deviation_mT": {"whole": {"r²SCAN": 140.9, "LAK": 135.1, "HSE06": 150.1}, "without_the_nucleus_that_adds_most": {"r²SCAN": 53.6, "LAK": 55.6, "HSE06": 53.4}}, "run_times": ["r²SCAN single point with spin, and hyperfine couplings, in VASP (171 atoms): 1,738 s on 16 vCPUs (Intel Xeon).", "LAK single point with spin, and hyperfine couplings, in VASP (171 atoms): 1,845 s on 16 vCPUs (AMD EPYC).", "HSE06 single point with spin, and hyperfine couplings, in VASP (171 atoms): 4,305 s on 32 vCPUs (Intel Xeon)."]}